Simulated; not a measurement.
{"formula": "Rh4AgZn5", "space_group": "P4/mmm", "property": "electric field gradients and quadrupole couplings", "method": {"name": "r²SCAN", "program": "dft", "known_error": "In our tests on 74 crystals, 83 quadrupole couplings of various elements lay typically 10% from the measured ones, and within 25% four times in five, though small ones can be far off."}, "notes": ["The gradients are for atoms at rest. Vzz is the tensor's principal value of largest size. A coupling is the size of eQVzz/h, for the isotope's tabulated quadrupole moment Q (Stone, IAEA, INDC(NDS)-0833, 2021). A site's number counts its element's sites in the structure's order."], "caution": "Some of these results are doubtful; see the notes after them.", "values": {"sites": {"Rh1": {"Vzz_1e21_V_per_m2": 2.36, "asymmetry": 0.0}, "Rh2": {"Vzz_1e21_V_per_m2": null}, "Ag": {"Vzz_1e21_V_per_m2": -5.64, "asymmetry": 0.0}, "Zn1": {"Vzz_1e21_V_per_m2": 0.14, "asymmetry": 0.0, "Vzz_axis": "along c", "isotope": "67Zn", "quadrupole_coupling_size_MHz": 0.422, "highest_NQR_line_MHz": 0.126}, "Zn2": {"Vzz_1e21_V_per_m2": 2.27, "asymmetry": 0.0, "Vzz_axis": "along c", "isotope": "67Zn", "quadrupole_coupling_size_MHz": 6.7, "highest_NQR_line_MHz": 2.01}, "Zn3": {"Vzz_1e21_V_per_m2": -0.04, "asymmetry": 0.0, "Vzz_axis": "along c (towards a neighbouring Zn)", "isotope": "67Zn", "quadrupole_coupling_size_MHz": 0.131, "highest_NQR_line_MHz": 0.039}}}, "structure": {"cell": {"a": 3.031, "c": 14.932}, "sites": [["Rh", "2g", 0, 0, 0.2048], ["Rh", "2g", 0, 0, 0.4023], ["Ag", "1a", 0, 0, 0], ["Zn", "1d", 0.5, 0.5, 0.5], ["Zn", "2h", 0.5, 0.5, 0.1137], ["Zn", "2h", 0.5, 0.5, 0.3052]], "relaxed_in": "r²SCAN", "starting_structure": "a calculated one from the Alexandria database"}, "ground_state": {"method": "r²SCAN", "program": "dft", "energy_above_hull_meV_per_atom": 23, "magnetic_order": "none"}, "notes_on_the_results": {"notes": ["In 10²¹ V/m², Vzz comes out as −0.13 (asymmetry 0.00) at Rh2. That isn't given as a value, since it changes much with the k-points.", "At Zn1, a coarser mesh of k-points changes the gradient by 19%.", "At Zn3, a coarser mesh of k-points changes the gradient by 18%.", "At Rh1 and Ag, a coarser mesh of k-points may change the gradient by up to a quarter, or by 0.04 × 10²¹ V/m² where it is small."]}, "run_times": {"this_property": ["r²SCAN single point with electric field gradients (10 atoms, 2,888 k-points): 19 s on 16 vCPUs (AMD EPYC).", "r²SCAN single point with electric field gradients (10 atoms, 1,350 k-points): 37 s on 4 vCPUs (AMD EPYC).", "Together these used 7.5 vCPU-minutes."]}}